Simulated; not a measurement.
{"formula": "NiCu4Zn3", "space_group": "Immm", "property": "relaxed structure and formation energy", "method": {"name": "r²SCAN", "program": "dft", "known_error": "On alloys and other crystals with few anions or none in our tests, it missed measured formation enthalpies by 0.05 eV per atom and volumes by 1.5% on average. Its competing phases and elements may have used any of our builds. Put on one zero, their energies agreed within 0.13 meV per atom in nine of ten, but about one magnetic run in fifty ended in another state."}, "notes": ["A learned potential took the relaxation's first steps, and DFT finished it. No distortion of lower symmetry was looked for, except any that an order of spins or orbitals brings, so the crystal may be unstable against one.", "The hull is built from a list of measured and predicted phases of these elements, in the same method. Most of those were relaxed by a learned potential and then loosely by DFT, which in a few left the potential's cell as it was.", "In our tests the cohesive energies of 22 transition metals missed by 0.4 eV per atom on average, and a compound carries its elements' errors in proportion.", "The states at the Fermi level are averaged over about 0.1 eV.", "A label such as Cu1 counts that element's sites, in the structure's order.", "The formation energy is relative to ferromagnetic fcc Ni, fcc Cu and hcp Zn.", "Our list of phases has no other structure of this formula, so none was compared."], "structure": {"cell": {"a": 3.478, "b": 3.69, "c": 14.899}, "sites": [["Ni", "2a", 0, 0, 0], ["Cu", "4i", 0, 0, 0.2478], ["Cu", "4j", 0.5, 0, 0.3752], ["Zn", "2c", 0.5, 0.5, 0], ["Zn", "4j", 0.5, 0, 0.1265]], "relaxed_in": "r²SCAN", "before_relaxation": {"source": "a calculated one from the Alexandria database", "space_group": "Immm", "cell": {"a": 3.481, "b": 3.788, "c": 15.163}, "sites": [["Ni", "2a", 0, 0, 0], ["Cu", "4i", 0, 0, 0.2482], ["Cu", "4j", 0.5, 0, 0.3751], ["Zn", "2c", 0.5, 0.5, 0], ["Zn", "4j", 0.5, 0, 0.1262]]}}, "values": {"formation_energy_eV_per_atom": -0.125, "energy_above_hull_meV_per_atom": 4, "cohesive_energy_eV_per_atom": 3.21, "band_gap_eV": 0.0, "states_at_fermi_level_per_eV_per_atom": 0.25, "unenhanced_sommerfeld_coefficient_mJ_per_K2_per_mol_of_atoms": 0.6, "density_g_per_cm3": 8.84, "volume_Å3_per_atom": 11.95, "magnetic_order": "none", "dimensions_of_bonding": 3, "is_polar": false, "nearest_neighbours_Å": {"Cu–Zn": 2.51, "Ni–Zn": 2.54}, "neighbours": {"Ni": "8 Zn (4 at 2.54 and 4 at 2.56 Å) and 4 Cu at 2.62 Å [cuboctahedron]", "Cu1": "4 Zn (2 at 2.51 and 2 at 2.63 Å) and 8 Cu (4 at 2.54, 2 at 2.57 and 2 at 2.60 Å) [cuboctahedron]", "Cu2": "6 Zn (4 at 2.54 and 2 at 2.55 Å), 4 Cu (2 at 2.57 and 2 at 2.60 Å) and 2 Ni at 2.62 Å [cuboctahedron]", "Zn1": "4 Ni at 2.54 Å, 4 Cu at 2.55 Å and 4 Zn at 2.64 Å [cuboctahedron]", "Zn2": "8 Cu (2 at 2.51, 4 at 2.54 and 2 at 2.63 Å), 2 Ni at 2.56 Å and 2 Zn at 2.64 Å [cuboctahedron]"}, "shortest_distances_of_other_pairs_Å": {"Ni–Ni": 3.48}, "lowest_mixture_of_other_formulas": [{"formula": "Cu3Zn", "space_group": "Pm-3m", "share_of_atoms": 0.579, "formation_energy_eV_per_atom": -0.076, "structure_is_by_analogy": true}, {"formula": "NiZn", "space_group": "P4/mmm", "share_of_atoms": 0.25, "formation_energy_eV_per_atom": -0.254, "structure_is_from": "the Materials Project"}, {"formula": "Cu5Zn8", "space_group": "I-43m", "share_of_atoms": 0.171, "formation_energy_eV_per_atom": -0.126, "structure_is_from": "the Materials Project"}], "energy_above_that_mixture_meV_per_atom": 4}, "notes_on_the_results": {"notes": ["The relaxed crystal is itself among the listed phases, one from Alexandria.", "No lower state came from starting with parallel or opposed spins."]}, "run_times": {"relaxation_and_ground_state": ["The learned potential PET-OMat, first guess at the structure, which DFT may not use (8 atoms): 11 s on 4 vCPUs (AMD EPYC).", "r²SCAN single point, 10 runs (8 atoms): from 9 s (100 k-points, spin-polarised) to 21 s (384 k-points, spin-polarised, light settings) on 4 vCPUs (AMD EPYC), summing to 2.4 min.", "r²SCAN single point, 4 runs (16 atoms, spin-polarised, light settings): from 13 s (200 k-points) to 18 s (196 k-points) on 16 vCPUs (AMD EPYC), summing to 60 s.", "r²SCAN relaxation, 2 runs (8 atoms): 12 s (384 k-points, 7 steps) and 14 s (1,125 k-points, 5 steps) on 16 vCPUs (AMD EPYC).", "r²SCAN single point with band energies (8 atoms, 512 k-points, bands at 391 k-points): 12 s on 16 vCPUs (AMD EPYC).", "Together these used 36 vCPU-minutes."]}}